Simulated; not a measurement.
{"formula": "BaTaO2N", "space_group": "P4mm", "property": "band gap under pressure", "method": {"name": "r²SCAN, from cells of slightly less and more volume with the shape and atoms relaxed, at 0 K", "program": "dft", "known_error": "In our tests of r²SCAN on nine mostly stiff crystals without moments, the gap's dE/d ln V was on average 1.0 eV from the measured one and its dE/dP 7 meV per GPa, though a soft crystal's error per GPa can be many times that."}, "notes": ["The slopes leave out spin–orbit coupling, which can change them.", "The remaining notes are on the crystal's structure and ground state.", "The gap in r²SCAN is typically 20 to 30% too narrow, by our tests."], "caution": "Some of these results are doubtful; see the notes after them.", "values": {"gap_slope_with_pressure_meV_per_GPa": null, "gap_slope_with_log_volume_eV": null, "least_direct_gap_slope_with_log_volume_eV": 13.0, "hydrostatic_bulk_modulus_GPa": 104}, "structure": {"cell": {"a": 4.056, "c": 4.333}, "sites": [["Ba", "1a", 0, 0, 0], ["Ta", "1b", 0.5, 0.5, 0.4823], ["O", "2c", 0.5, 0, 0.5399], ["N", "1b", 0.5, 0.5, 0.057]], "relaxed_in": "r²SCAN", "starting_structure": "a calculated one from the Open Quantum Materials Database"}, "ground_state": {"method": "r²SCAN", "program": "dft", "energy_above_hull_meV_per_atom": 48, "band_gap_eV": 1.78, "band_gap_with_spin_orbit_eV": 1.75, "magnetic_order": "none"}, "notes_on_the_results": {"notes": ["With 2% less and more volume (steps of 0.02 in ln V), and the shape and atoms relaxed, the pressure changes by +2.41 and −1.76 GPa, which is a bulk modulus of 104 GPa. Each 1% of volume changes a by 0.05% and c by 0.90%.", "The r²SCAN gap changes by −222 meV when squeezed and by +154 meV when stretched. Those make no single slope, as the top of the valence bands moves to another k-point when squeezed. The squeezed side alone gives a dE/d ln V of 11.12 eV and the stretched side 7.69, and neither counts as a result.", "The least direct gap changes by −265 meV when squeezed and by +255 meV when stretched, so its dE/d ln V is 13.00 eV and its dE/dP is −124.6 meV per GPa.", "The remaining notes are on the crystal's structure and ground state.", "The crystal lies 48 meV per atom above another structure of this formula, one from our own calculations in space group P3_121."]}, "run_times": {"this_property": ["r²SCAN relaxation in a fixed cell, 7 runs (5 atoms, 588 k-points): from 9 s (1 step) to 15 s (5 steps) on 4 vCPUs, summing to 84 s.", "r²SCAN single point with band energies, 3 runs (5 atoms, 128 k-points, bands at 55 k-points): 6 to 8 s each on 4 vCPUs, summing to 22 s.", "Together these used 7.1 vCPU-minutes."]}}